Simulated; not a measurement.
{"formula": "K2Ni3Te4", "space_group": "Fmmm", "property": "spin–orbit splittings at the band edges", "method": {"name": "r²SCAN with spin–orbit coupling", "program": "dft", "known_error": "In our tests on 11 semiconductors with no atom heavier than tellurium, r²SCAN's split-off energies were typically 5% under the measured ones (in Carrier and Wei, arXiv:cond-mat/0403409), while its gaps are usually too narrow, and its spin splittings have had only one test against measurement (Sakano et al., arXiv:1205.3005)."}, "notes": ["The bands, and so the gap, were made self-consistent with spin–orbit coupling, with no atom moved.", "The crystal has an inversion, which with time reversal keeps every level twofold, so no band's spins are split.", "Coordinates of k are in the reciprocal axes of the conventional cell.", "The remaining notes are on the crystal's structure and ground state.", "Without spin–orbit coupling, a narrow gap in r²SCAN+rVV10 of a compound of Sb, Te, Hg or Tl can be too wide as well as too narrow."], "structure": {"cell": {"a": 6.317, "b": 11.366, "c": 13.495}, "sites": [["K", "8i", 0, 0, 0.3608], ["Ni", "4a", 0, 0, 0], ["Ni", "8e", 0.25, 0.25, 0], ["Te", "16m", 0, 0.1629, 0.1229]], "relaxed_in": "r²SCAN+rVV10", "starting_structure": "a calculated one from the Alexandria database"}, "values": {"r²SCAN_gap_without_the_coupling_eV": 0.18, "r²SCAN_gap_with_the_coupling_eV": 0.18, "valence_top_at": "near k = (0.62, 0, 0)", "conduction_bottom_at": "near k = (0.47, 0, 1)", "valence_spin_splitting_meV": 0, "valence_spin_splitting_coefficient_α_eV_Å": 0, "conduction_spin_splitting_meV": 0, "conduction_spin_splitting_coefficient_α_eV_Å": 0}, "ground_state": {"method": "r²SCAN+rVV10", "program": "dft", "energy_above_hull_meV_per_atom": 51, "magnetic_order": "none"}, "notes_on_the_results": {"notes": ["Without the coupling, neither edge is a threefold level that lies clear of the other bands, so no split-off energy is given."]}, "run_times": {"this_property": ["r²SCAN single point, 2 runs (9 atoms): 11 s (45 k-points) and 26 s (192 k-points) on 4 vCPUs (Intel Xeon).", "r²SCAN single point with band energies (9 atoms, 5×5×5 k-mesh, bands at 119 k-points): 19 s on 16 vCPUs (Intel Xeon).", "r²SCAN single point with band energies (9 atoms, 5×5×5 k-mesh, bands at 30 k-points): 34 s on 4 vCPUs (Intel Xeon).", "r²SCAN+SOC single point with band energies (9 atoms, 60 k-points, with a search for the band edges over many further k-points): 22 s on 16 vCPUs (Intel Xeon).", "Together these used 16 vCPU-minutes."]}}